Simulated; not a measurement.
{"material": "Fm-3m ThP(100) on Fddd TiGe₂(111)", "family": "joints between two conductors", "design": {"substrate": "TiGe2", "film": "ThP", "fit": 1}, "method": "One abrupt interface between two stoichiometric slabs in vacuum, at 0 K, with the film strained to the substrate. Indices are on the axes of each space group's standard setting. Each crystal was relaxed beforehand in r²SCAN+rVV10 in VASP. The learned potential PET-MAD ranked its faces and endings, and with D3 chose the arrangement, and but for magnetic metals and some other magnets set the film's thinning and inner displacements and each slab's far face, which DFT holds as they are. r²SCAN+rVV10 in our DFT code (PAW, 480 eV, dipole correction) relaxed up to 6 Å on each side of the interface, and the same atoms of each slab alone, for up to three pairs of endings. The values are those of the pair with the highest work of separation less the cost of its two cuts, which is the potential's less what the bare slabs gain in DFT.", "check_against_measurements": {"summary": "The works were compared with published values for 30 pairs. The 6 pairs of solid elements, whose values rest on estimated surface energies, were 0.27 J/m² off (root mean square), but the 24 of a metal on a carbide, nitride or boride, mostly measured as liquid drops and then raised by 28% (the median by which the solid metals' calculated surface energies exceed their liquids' measured surface tensions), were 1.3 J/m² too high on average, and their differences hardly beat predicting none (1.15 against 1.26 J/m²). The work functions of 41 faces, nearly all of elements, were 0.31 eV off, and 0.11 eV too low on average. Works between other compounds, and the distance, are unchecked. About a fifth of the library was added after this comparison: most of its magnets, ordered alloys and semimetals, every crystal of over 24 atoms, and those with Pr, Nd or a noble gas.", "properties": {"work of separation": {"bar": "missed, with an error in a change of 1.18 J/m², against a bar of 0.45 and 1.44 for predicting no change", "least_change_taken_as_resolved": "1.45 J/m²"}, "contact potential": {"bar": "missed, with an error in a change of 0.41 eV, against a bar of 0.30 and 0.82 for predicting no change", "least_change_taken_as_resolved": "0.45 eV"}}}, "warnings": ["Nothing tests how far the two crystals would react in time, or whether this interface could be grown. Other faces, endings or oxygen contents can give very different values."], "substrate": {"formula": "TiGe2", "space_group": "Fddd", "lattice_lengths_A": [5.016, 8.589, 8.74], "face": "(111)", "cells_in_the_ending": 1, "outer_planes_before_relaxing": "Ge, Ge at 1.0 Å, Ti at 1.3 Å, Ti at 2.3 Å", "on_the_relaxed_bare_face": "each element's outermost atom lies at a depth of 0.0 Å for Ge and 1.1 Å for Ti", "bare_work_function_eV": 4.46}, "film": {"formula": "ThP", "space_group": "Fm-3m", "lattice_lengths_A": [5.854, 5.854, 5.854], "face": "(100)", "cells_in_the_ending": 1, "outer_planes_before_relaxing": "ThP, ThP at 2.9 Å", "on_the_relaxed_bare_face": "each element's outermost atom lies at a depth of 0.0 Å for P and 0.3 Å for Th", "note": "The lattice lengths are the unstrained crystal's, and the bare levels the strained film's.", "bare_work_function_eV": 2.94}, "fit": "6 cells of ThP(100) on 4 of TiGe₂(111), with [011] along [2-1-1], in 97.0 Å² and 120 atoms; the film is strained by −1.2% and −4.5% in the plane and +0.8% along its normal", "values": {"work_of_separation_J_per_m2": 1.53, "shortest_distance_across_A": 2.46, "contact_potential_eV": -1.52}, "standard_errors": {}, "definitions": {"work_of_separation_J_per_m2": "The energy to part the interface into two relaxed slabs, with the film still strained.", "shortest_distance_across_A": "The shortest distance between an atom of the substrate and one of the film.", "contact_potential_eV": "The film's work function less the substrate's, on the bare faces that join."}, "search": ["the learned potential PET-MAD, with D3's dispersion, relaxed 32 placings, and has a work of separation of 1.51 J/m² for this one", "TiGe₂ ends, before relaxing and in one cell of its face, in Ge, Ge at 1.0 Å, Ti at 1.3 Å, Ti at 2.3 Å", "ThP ends, before relaxing and in one cell of its face, in ThP, ThP at 2.9 Å"], "other_endings": [], "bonding": "shortest distance across 2.46 Å (P–Ge, the film's atom first); contacts within 1.17 times their covalent radii and 0.7 Å of both atoms' shortest: P–Ge 2.1 per nm² at 2.46–2.48 Å, Th–Ge 12.4 per nm² at 2.99–3.57 Å, Th–Ti 3.1 per nm² at 3.31–3.59 Å", "structure": {"cell_A": [[6.238, 4.877, 0.0], [-7.417, 9.754, 0.0], [0.0, 0.0, 35.84]], "symbols": "Ge Ge Ti Ti Ge Ge Ge Ge Ti Ti Ge Ge Ge Ge Ti Ti Ge Ge Ge Ge Ti Ti Ge Ge Ge Ge Ti Ti Ge Ge Ge Ge Ti Ti Ge Ge Ge Ge Ti Ti Ge Ge Ge Ge Ti Ti Ge Ge Ge Ge Ti Ti Ge Ge Ge Ge Ti Ti Ge Ge Ge Ge Ti Ti Ge Ge Ge Ge Ti Ti Ge Ge Th P Th P Th P Th P Th P Th P Th P Th P Th P Th P Th P Th P Th P Th P Th P Th P Th P Th P Th P Th P Th P Th P Th P Th P", "substrate_atoms": 72, "positions_from_the_learned_potential_A": [[-2.41, 7.51, 6.89], [-0.98, 5.35, 7.53], [0.14, 7.7, 7.95], [-2.32, 9.71, 8.84], [-2.32, 7.08, 9.34], [0.13, 9.08, 10.14], [0.16, 6.47, 10.49], [-2.36, 8.44, 11.51], [-2.37, 5.82, 11.79], [0.1, 7.77, 12.76], [0.05, 5.2, 13.17], [-2.47, 7.06, 14.08], [-1.14, 9.26, 14.48], [0.0, 6.52, 15.59], [1.32, 8.75, 15.64], [-2.43, 5.8, 16.58], [-1.57, 8.16, 17.25], [0.58, 5.15, 17.78], [-1.15, 12.39, 6.89], [0.29, 10.23, 7.53], [-4.84, 7.7, 7.95], [-7.29, 9.71, 8.84], [-1.06, 11.96, 9.34], [-4.84, 9.08, 10.14], [-4.82, 6.47, 10.49], [-1.09, 13.32, 11.51], [-1.1, 10.7, 11.79], [-4.87, 7.76, 12.75], [1.3, 10.06, 13.12], [-1.22, 11.92, 14.1], [-6.15, 9.28, 14.43], [1.26, 11.41, 15.35], [-3.7, 8.77, 15.65], [-1.16, 10.67, 16.6], [-0.21, 13.04, 17.17], [1.5, 10.37, 17.71], [1.3, 2.63, 6.89], [-4.68, 10.23, 7.53], [-3.57, 12.58, 7.95], [1.39, 4.83, 8.84], [1.39, 2.21, 9.34], [3.84, 4.21, 10.14], [-3.55, 11.34, 10.49], [1.35, 3.56, 11.51], [-6.08, 10.7, 11.79], [-3.59, 12.63, 12.75], [-3.67, 10.05, 13.09], [1.25, 2.16, 14.05], [2.53, 4.43, 14.39], [-3.66, 11.37, 15.33], [4.95, 3.91, 15.67], [-6.13, 10.65, 16.55], [2.46, 3.15, 17.08], [-3.5, 10.39, 17.83], [2.56, 7.51, 6.89], [4.0, 5.35, 7.53], [-1.13, 2.83, 7.95], [-3.58, 4.83, 8.84], [2.65, 7.08, 9.34], [-1.13, 4.21, 10.14], [-1.11, 1.59, 10.49], [2.62, 8.44, 11.51], [2.61, 5.82, 11.79], [-1.15, 2.89, 12.76], [5.01, 5.18, 13.09], [2.48, 7.06, 14.06], [-2.42, 4.42, 14.44], [-1.24, 1.64, 15.33], [0.06, 3.85, 15.62], [2.69, 5.78, 16.54], [3.52, 8.14, 17.25], [5.16, 5.83, 17.85], [1.75, 3.51, 28.74], [-1.05, 3.91, 28.95], [-1.05, 3.92, 25.92], [1.75, 3.51, 25.93], [1.75, 3.51, 23.0], [-1.05, 3.91, 22.92], [-1.08, 3.88, 19.9], [1.75, 3.51, 20.12], [-3.2, 10.01, 28.74], [-5.99, 10.42, 28.95], [-5.99, 10.42, 25.92], [-3.2, 10.01, 25.93], [-3.2, 10.02, 23.07], [-5.99, 10.42, 22.9], [-5.99, 10.43, 19.83], [-3.22, 10.0, 20.25], [-0.72, 6.76, 28.74], [-3.52, 7.16, 28.95], [-3.52, 7.17, 25.92], [-0.73, 6.76, 25.93], [-0.73, 6.75, 23.02], [-3.53, 7.18, 22.91], [-3.48, 7.19, 19.86], [-0.7, 6.73, 20.15], [4.87, 5.94, 28.74], [2.07, 6.35, 28.95], [2.07, 6.36, 25.92], [4.86, 5.95, 25.93], [4.88, 5.93, 23.09], [2.07, 6.36, 22.96], [2.12, 6.38, 20.01], [4.88, 5.88, 20.28], [-0.08, 12.45, 28.74], [-2.87, 12.85, 28.95], [-2.87, 12.86, 25.92], [-0.08, 12.45, 25.93], [-0.09, 12.46, 22.99], [-2.88, 12.86, 22.87], [-2.88, 12.84, 19.63], [-0.09, 12.46, 20.1], [2.39, 9.2, 28.74], [-0.4, 9.6, 28.95], [-0.4, 9.61, 25.92], [2.39, 9.2, 25.93], [2.39, 9.22, 23.02], [-0.41, 9.61, 22.93], [-0.43, 9.57, 19.91], [2.36, 9.21, 20.14]], "relaxed_positions_A": [[-2.41, 7.51, 6.89], [-0.98, 5.35, 7.53], [0.14, 7.7, 7.95], [-2.32, 9.71, 8.84], [-2.32, 7.08, 9.34], [0.13, 9.08, 10.14], [0.16, 6.47, 10.49], [-2.36, 8.44, 11.51], [-2.37, 5.82, 11.79], [0.11, 7.78, 12.76], [0.06, 5.21, 13.19], [-2.44, 7.08, 14.08], [-1.15, 9.3, 14.47], [0.01, 6.54, 15.56], [1.32, 8.75, 15.66], [-2.41, 5.83, 16.57], [-1.61, 8.19, 17.33], [0.52, 5.24, 17.73], [-1.15, 12.39, 6.89], [0.29, 10.23, 7.53], [-4.84, 7.7, 7.95], [-7.29, 9.71, 8.84], [-1.06, 11.96, 9.34], [-4.84, 9.08, 10.14], [-4.82, 6.47, 10.49], [-1.09, 13.32, 11.51], [-1.1, 10.7, 11.79], [-4.87, 7.78, 12.77], [1.31, 10.07, 13.13], [-1.2, 11.96, 14.09], [-6.14, 9.31, 14.46], [1.27, 11.41, 15.35], [-3.71, 8.76, 15.68], [-1.13, 10.69, 16.59], [-0.22, 13.05, 17.23], [1.51, 10.44, 17.71], [1.3, 2.63, 6.89], [-4.68, 10.23, 7.53], [-3.57, 12.58, 7.95], [1.39, 4.83, 8.84], [1.39, 2.21, 9.34], [3.84, 4.21, 10.14], [-3.55, 11.34, 10.49], [1.35, 3.56, 11.51], [-6.08, 10.7, 11.79], [-3.6, 12.64, 12.76], [-3.67, 10.07, 13.13], [1.29, 2.18, 14.06], [2.53, 4.43, 14.41], [-3.65, 11.39, 15.4], [4.95, 3.91, 15.68], [-6.09, 10.66, 16.6], [2.36, 3.25, 17.11], [-3.41, 10.33, 17.88], [2.56, 7.51, 6.89], [4.0, 5.35, 7.53], [-1.13, 2.83, 7.95], [-3.58, 4.83, 8.84], [2.65, 7.08, 9.34], [-1.13, 4.21, 10.14], [-1.11, 1.59, 10.49], [2.62, 8.44, 11.51], [2.61, 5.82, 11.79], [-1.14, 2.9, 12.77], [5.02, 5.18, 13.1], [2.51, 7.07, 14.07], [-2.43, 4.43, 14.45], [-1.21, 1.64, 15.32], [0.03, 3.85, 15.61], [2.69, 5.82, 16.55], [3.53, 8.19, 17.29], [5.14, 5.96, 17.86], [1.75, 3.53, 28.82], [-1.04, 3.94, 29.03], [-1.04, 3.95, 26.0], [1.75, 3.54, 26.01], [1.76, 3.54, 23.11], [-1.04, 3.94, 22.96], [-1.05, 3.95, 19.93], [1.78, 3.53, 20.23], [-3.19, 10.04, 28.82], [-5.99, 10.44, 29.03], [-5.99, 10.45, 26.0], [-3.2, 10.04, 26.01], [-3.2, 10.06, 23.15], [-5.99, 10.45, 22.95], [-5.99, 10.46, 19.9], [-3.22, 10.04, 20.32], [-0.72, 6.79, 28.82], [-3.51, 7.19, 29.03], [-3.52, 7.2, 26.0], [-0.72, 6.79, 26.01], [-0.73, 6.79, 23.12], [-3.52, 7.21, 22.94], [-3.47, 7.22, 19.87], [-0.69, 6.8, 20.3], [4.87, 5.97, 28.82], [2.08, 6.38, 29.03], [2.07, 6.38, 26.0], [4.87, 5.98, 26.01], [4.88, 5.97, 23.16], [2.08, 6.39, 22.98], [2.1, 6.41, 19.98], [4.88, 5.91, 20.33], [-0.07, 12.48, 28.82], [-2.87, 12.88, 29.03], [-2.87, 12.89, 26.0], [-0.08, 12.48, 26.01], [-0.09, 12.49, 23.11], [-2.87, 12.89, 22.91], [-2.87, 12.86, 19.62], [-0.09, 12.52, 20.24], [2.4, 9.22, 28.82], [-0.4, 9.63, 29.03], [-0.4, 9.64, 26.0], [2.4, 9.23, 26.01], [2.4, 9.25, 23.11], [-0.4, 9.64, 22.97], [-0.41, 9.64, 19.95], [2.38, 9.24, 20.23]], "largest_force_eV_per_A": 0.057}, "run_times": ["structure search with the learned potential PET-MAD and D3 (120 atoms): 132 s on 16 vCPUs (AMD EPYC).", "r²SCAN+rVV10 relaxation of a slab in our DFT code, 3 runs (48 to 120 atoms): 46 to 287 s each on 16 vCPUs (AMD EPYC).", "r²SCAN+rVV10 single point of a slab in our DFT code, 3 runs (48 to 120 atoms): 50 to 394 s each on 16 vCPUs (AMD EPYC)."]}